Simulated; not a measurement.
{"subject": "A step of wet etching: the Si–Si bond of Si(OH)₃–SiH₃, attacked in water by peracetic acid with HF, as an oxidant, with 3 further water molecules", "context": "The cluster is a free molecule that stands for one site of silicon, with no lattice to hold it. The etchant is met in mixtures of HF, H₂O₂ and acetic acid. Clusters and etchants are crossed systematically, so this needn't be a workable etch, and one step's rate isn't a film's etch rate.", "cluster_smiles": "O[Si:1](O)(O)[SiH3:2]", "etchant_smiles": "[OH:3][O:4]C(C)=O.F", "numbered_atoms": "1 is the centre, 2 leaves it, and 3 or an atom like it attacks, and parts from 4. Protons on N, O, S and halogens are free to move, so the names are of the starting forms.", "total_charge": 0, "method": {"search": "A learned potential (OrbMol-v2), with a correction for the solvent that we fitted to DFT, searched at random for the complexes, intermediates and saddles, with protons passing directly or by way of the other molecules. It kept only paths on which the named etchant breaks the named bond, though a water may bind the centre too, and which leave the cluster's other bonds whole. So an attack by another of the molecules, on another bond or on a capping group may be faster. Most of that search ran on a quicker network that we taught to copy the potential, which then refined the lowest. All structures are closed shells, so no path by way of radicals, or of the solid's own electrons and holes, was searched.", "structures_and_vibrations": "B3LYP-D4 in PySCF, in a C-PCM continuum of water with SMD's radii (but at least 2 Å for metals), then converged the lowest candidates, followed each saddle downhill to both its ends by relaxations in short steps, and gave the vibrations, by differences of its forces. Its basis is def2-SVP on H to F, and def2-TZVP on heavier atoms without the main groups' f functions, with diffuse functions on N, chalcogens and halogens. Every structure, vibration and energy here is from DFT or beyond. ", "energies": "Final energies are single points by PySCF, in the def2-TZVPD basis with density fitting, in SMD's continuum of water at 25 °C, with SMD18's radii for Br and I and at least 2 Å for each metal. Elements past Kr have def2's scalar-relativistic core potentials, and there is no other relativity, no spin–orbit coupling and no counterpoise correction. The second continuum is C-PCM, with 1.2 times the van der Waals radii (1.32 Å for H, and at least 2.4 Å for metals) and no surface tensions. The values in a vacuum are on the same structures. There most ions with two or more negative charges don't bind their last electrons, which only the basis holds in. CCSD(T) is a composite estimate of its basis limit in a vacuum, with ωB97M-V's solvation energy added: Hartree–Fock in quadruple zeta, MP2's correlation extrapolated from triple and quadruple zeta (both by PySCF), and Psi4's DLPNO-CCSD(T) less its local MP2 in triple zeta, with its normal cut-offs, but for a tight one on pairs and looser ones on triples. The bases are jun-cc-pV(n+d)Z for H, B to F and Al to Cl, cc-pwCVnZ for the d block, and aug-cc-pwCVnZ less its highest diffuse shell for the heavier p block, with core potentials from Cu on. The d block's outer cores and the heavier p block's d shells are correlated, and other cores are frozen. On 14 small reactions of ours, the local approximation was 0.014 eV (0.6% of their mean size) from canonical CCSD(T) on average, and at most 0.04 eV (3%), and bound every complex a little too weakly.", "charges_and_bond_orders": "Charges, Wiberg's bond orders (both in intrinsic atomic orbitals) and frontier levels are ωB97M-V's in SMD. Atoms are numbered by their lines in that point's own structure, and angles are in degrees.", "free_energies": "A free energy adds to each method's energy the zero-point and thermal terms of a rigid rotor and harmonic oscillator, with Grimme's free-rotor entropy for soft modes, at 1 mol/L. Each state is the lowest arrangement that was found for it, with no symmetry number or entropy of conformers, so values are for one bond. Changes of conformer and of hydrogen bonds, the moves of protons away from an intermediate's centre or within the reactants' and products' complexes, and a metal's uptake of water are all taken to be fast.", "barriers_and_rates": "The barrier is the largest rise in free energy along the path, from the separate reactants, their complex, or any intermediate that is reached before that rise's top. B3LYP-D4, with estimated thermal terms, judges which minima off the path are so reached. But where such a minimum seemed deep enough to raise the barrier, and its way in lay within about 30 kJ/mol of that top, ωB97M-V at 25 °C settles it for all methods. Every method's barrier is along the path that is lowest by ωB97M-V, which needn't be its own lowest. Rates are Eyring's, with no tunnelling or recrossing. The continuum is that of pure water at 25 °C at every temperature, which is a rough stand-in for a hot or concentrated bath, and its own entropy is counted in the energy. Bringing molecules together costs a gas's entropy here, so a barrier from the separate reactants probably grows too fast with temperature, by roughly 15 kJ/mol in 100 K, and these rates give no reliable activation energy."}, "known_errors": "These calculations missed their check against measurements, in every method. On 31 measured rates of molecules in water, ωB97M-V's barriers are 13 kJ/mol (17%) off on average, which is over a hundredfold in rate. It orders 49 of 53 clearly different pairs of molecules' rates rightly, but its differences are about as far off as the measured ones are large. Against 19 etch rates of Si, Ge and their compounds, each taken as one site's barrier, it's 27 kJ/mol (30%) off, and orders only 16 of 21 clear pairs rightly, so it doesn't predict selectivities. Its 22 activation energies are 30 kJ/mol (51%) too low on average. No molecule tested an oxidation, fluoride's attack on Si, or any bond of Si or Ge but Si–O, and nothing tested HfO₂, ZrO₂, a low-k film or any III–V compound but AlN. For Si–Si and Si–H bonds, ωB97M-V's barriers are 4 kJ/mol (5%) off on average against five etch rates of silicon, in baths with no oxidant. In our oxidations by peroxides, ωB97M-V is on average 14 kJ/mol (about 12% of the barrier) above CCSD(T) at 100 highest saddles whose O–O is over 1.7 Å, by up to 49, but on average level with it at 292 shorter ones. So a barrier with a long O–O is probably too high, and its choice between two mechanisms with unlike O–O lengths is unreliable. The products' complex is the lowest oxidised form that was found, which may lie further steps beyond the last saddle. In our own tests, three new searches in place of the one, with an earlier and less thorough way of following them up, moved 102 barriers by 4 kJ/mol (6%) on average, 13 of them by over 10, and by at most 26. Converging and vibrating the structures again in a triple-zeta basis on every atom moved 21 smaller cases' barriers by 1.2 kJ/mol (1.4%) on average, and by at most 4. The forces leave out the grid's response. Adding it, on a finer grid, moved 34 structures' free energies by 0.3 kJ/mol on average (0.4% of a typical barrier), and by at most 3.", "separate_reactants": {"about": "The zero of every level is the cluster alone at 1 mol/L, and the etchant together with its waters at 1 mol/L, each in the continuum. That leaves out the coming together of C₂H₄O₃ and HF from a dilute bath, whose free energy is +7 kJ/mol by ωB97M-V at 1 mol/L, from three waters round each.", "cluster": {"centre": "Si2", "centre's_charge": 1.56, "centre's_neighbours": [{"atoms": "Si2–Si5", "group": "SiH₃, which leaves", "length_ang": 2.341, "bond_order": 0.9, "charge": 0.3}, {"atoms": "Si2–O1", "group": "OH", "length_ang": 1.649, "bond_order": 0.74, "charge": -0.91, "hydrogen_bonds_accepted": 0, "angle_from_the_leaving_atom": 114}, {"atoms": "Si2–O3", "group": "OH", "length_ang": 1.648, "bond_order": 0.76, "charge": -0.91, "hydrogen_bonds_accepted": 0, "angle_from_the_leaving_atom": 105}, {"atoms": "Si2–O4", "group": "OH", "length_ang": 1.649, "bond_order": 0.74, "charge": -0.91, "hydrogen_bonds_accepted": 0, "angle_from_the_leaving_atom": 114}], "highest_filled_eV": -10.131, "lowest_empty_eV": 0.69}, "etchant_with_its_waters": {"molecules": "C₂H₄O₃ + HF + 3 H₂O", "highest_filled_eV": -11.069}}, "mechanism": "oxidation in several steps", "lowest_path_found": [{"point": "the reactants' complex", "molecules": "Si₂H₆O₃ + C₂H₄O₃ + HF + 3 H₂O", "free_energy_at_25_C_kJ_per_mol": {"ωB97M-V": 13.2, "PBE0-D3(BJ)": 8.2, "r²SCAN-D4": 9.4, "LC-ωPBE-D3(BJ)": 13.5, "ωB97M-V in C-PCM": 15.2}, "energy_without_thermal_terms_by_ωB97M-V_kJ_per_mol": -46.7, "centre": "Si2", "centre's_charge": 1.52, "centre's_neighbours": [{"atoms": "Si2–Si5", "group": "SiH₃, which leaves", "length_ang": 2.339, "bond_order": 0.92, "charge": 0.32}, {"atoms": "Si2–O1", "group": "OH", "length_ang": 1.635, "bond_order": 0.79, "charge": -0.94, "hydrogen_bonds_accepted": 0, "angle_from_the_leaving_atom": 108}, {"atoms": "Si2–O3", "group": "OH", "length_ang": 1.64, "bond_order": 0.78, "charge": -0.93, "hydrogen_bonds_accepted": 0, "angle_from_the_leaving_atom": 107}, {"atoms": "Si2–O4", "group": "OH", "length_ang": 1.665, "bond_order": 0.69, "charge": -0.89, "hydrogen_bonds_accepted": 1, "angle_from_the_leaving_atom": 112}], "imaginary_modes_counted_as_real_per_cm": ["7i"]}, {"point": "saddle 1", "what": "Between the two ends of its descents, Si2–O6 forms, H25 moves from F11 to O13 and H30 moves from O6 to O14.", "unstable_mode_per_cm": "358i", "that_mode_mostly_changes": ["O6–H30", "O14–H30"], "free_energy_at_25_C_kJ_per_mol": {"ωB97M-V": 67.2, "PBE0-D3(BJ)": 64.9, "r²SCAN-D4": 56.4, "LC-ωPBE-D3(BJ)": 67.3, "ωB97M-V in C-PCM": 67.6}, "energy_without_thermal_terms_by_ωB97M-V_kJ_per_mol": 5.0, "centre": "Si2", "centre's_charge": 1.51, "centre's_neighbours": [{"atoms": "Si2–Si5", "group": "SiH₃, which leaves", "length_ang": 2.348, "bond_order": 0.89, "charge": 0.29}, {"atoms": "Si2–O1", "group": "OH", "length_ang": 1.68, "bond_order": 0.69, "charge": -0.88, "hydrogen_bonds_accepted": 1, "angle_from_the_leaving_atom": 120}, {"atoms": "Si2–O3", "group": "OH", "length_ang": 1.682, "bond_order": 0.68, "charge": -0.87, "hydrogen_bonds_accepted": 1, "angle_from_the_leaving_atom": 118}, {"atoms": "Si2–O4", "group": "OH", "length_ang": 1.708, "bond_order": 0.65, "charge": -0.94, "hydrogen_bonds_accepted": 0, "angle_from_the_leaving_atom": 100}, {"atoms": "Si2–O6", "group": "O(O)", "length_ang": 2.139, "bond_order": 0.27, "charge": -0.43, "hydrogen_bonds_accepted": 1, "angle_from_the_leaving_atom": 86}], "other_changing_bonds": [{"atoms": "O6–H30", "length_ang": 1.247, "bond_order": 0.38}, {"atoms": "F11–H25", "length_ang": 1.069, "bond_order": 0.49}, {"atoms": "O13–H25", "length_ang": 1.31, "bond_order": 0.34}, {"atoms": "O14–H30", "length_ang": 1.169, "bond_order": 0.46}]}, {"point": "intermediate 1", "what": "an adduct", "molecules": "Si₂C₂H₉O₆⁻ + HF + H₃O⁺ + 2 H₂O", "free_energy_at_25_C_kJ_per_mol": {"ωB97M-V": 65.9, "PBE0-D3(BJ)": 62.3, "r²SCAN-D4": 53.8, "LC-ωPBE-D3(BJ)": 64.8, "ωB97M-V in C-PCM": 72.2}, "energy_without_thermal_terms_by_ωB97M-V_kJ_per_mol": 2.9, "centre": "Si2", "centre's_charge": 1.53, "centre's_neighbours": [{"atoms": "Si2–Si5", "group": "SiH₃, which leaves", "length_ang": 2.35, "bond_order": 0.87, "charge": 0.25}, {"atoms": "Si2–O1", "group": "OH", "length_ang": 1.732, "bond_order": 0.6, "charge": -0.96, "hydrogen_bonds_accepted": 0, "angle_from_the_leaving_atom": 95}, {"atoms": "Si2–O3", "group": "OH", "length_ang": 1.704, "bond_order": 0.63, "charge": -0.84, "hydrogen_bonds_accepted": 1, "angle_from_the_leaving_atom": 119}, {"atoms": "Si2–O4", "group": "OH", "length_ang": 1.676, "bond_order": 0.72, "charge": -0.91, "hydrogen_bonds_accepted": 0, "angle_from_the_leaving_atom": 121}, {"atoms": "Si2–O6", "group": "O(O)", "length_ang": 1.967, "bond_order": 0.37, "charge": -0.5, "hydrogen_bonds_accepted": 1, "angle_from_the_leaving_atom": 90}]}, {"point": "saddle 2", "what": "Between the two ends of its descents, Si5–O6 forms, Si2–Si5 breaks, O6–O7 breaks and H29 moves from O13 to O10.", "unstable_mode_per_cm": "342i", "that_mode_mostly_changes": ["O6–O7", "Si5–O6"], "free_energy_at_25_C_kJ_per_mol": {"ωB97M-V": 81.6, "PBE0-D3(BJ)": 68.3, "r²SCAN-D4": 41.2, "LC-ωPBE-D3(BJ)": 93.3, "ωB97M-V in C-PCM": 86.5}, "energy_without_thermal_terms_by_ωB97M-V_kJ_per_mol": 20.3, "centre": "Si2", "centre's_charge": 1.59, "centre's_neighbours": [{"atoms": "Si2–Si5", "group": "SiH₃, which leaves", "length_ang": 2.423, "bond_order": 0.72, "charge": 0.28}, {"atoms": "Si2–O1", "group": "OH", "length_ang": 1.73, "bond_order": 0.6, "charge": -0.95, "hydrogen_bonds_accepted": 0, "angle_from_the_leaving_atom": 92}, {"atoms": "Si2–O3", "group": "OH", "length_ang": 1.695, "bond_order": 0.66, "charge": -0.88, "hydrogen_bonds_accepted": 1, "angle_from_the_leaving_atom": 124}, {"atoms": "Si2–O4", "group": "OH", "length_ang": 1.695, "bond_order": 0.65, "charge": -0.86, "hydrogen_bonds_accepted": 1, "angle_from_the_leaving_atom": 123}, {"atoms": "Si2–O6", "group": "O(O)", "length_ang": 1.757, "bond_order": 0.56, "charge": -0.54, "hydrogen_bonds_accepted": 0, "angle_from_the_leaving_atom": 74}], "other_changing_bonds": [{"atoms": "Si5–O6", "length_ang": 2.568, "bond_order": 0.14}, {"atoms": "O6–O7", "length_ang": 1.57, "bond_order": 0.79}, {"atoms": "O13–H29", "length_ang": 1.02, "bond_order": 0.66}]}, {"point": "the products' complex", "molecules": "Si₂H₆O₄ + C₂H₄O₂ + HF + 3 H₂O", "free_energy_at_25_C_kJ_per_mol": {"ωB97M-V": -538.5, "PBE0-D3(BJ)": -520.5, "r²SCAN-D4": -527.1, "LC-ωPBE-D3(BJ)": -530.8, "ωB97M-V in C-PCM": -542.8}, "energy_without_thermal_terms_by_ωB97M-V_kJ_per_mol": -603.1, "centre": "Si2", "centre's_charge": 1.94, "centre's_neighbours": [{"atoms": "Si2–Si5", "group": "SiH₃(O), which leaves", "length_ang": 3.147, "bond_order": 0, "charge": 1.04}, {"atoms": "Si2–O1", "group": "OH", "length_ang": 1.616, "bond_order": 0.81, "charge": -0.93, "hydrogen_bonds_accepted": 0}, {"atoms": "Si2–O3", "group": "OH", "length_ang": 1.647, "bond_order": 0.71, "charge": -0.9, "hydrogen_bonds_accepted": 1}, {"atoms": "Si2–O4", "group": "OH", "length_ang": 1.649, "bond_order": 0.71, "charge": -0.9, "hydrogen_bonds_accepted": 1}, {"atoms": "Si2–O6", "group": "O(Si)", "length_ang": 1.618, "bond_order": 0.74, "charge": -1.01, "hydrogen_bonds_accepted": 0}]}], "barrier": {"at_25_C_kJ_per_mol": {"ωB97M-V": 81.6, "PBE0-D3(BJ)": 68.3, "r²SCAN-D4": 56.4, "LC-ωPBE-D3(BJ)": 93.3, "ωB97M-V in C-PCM": 86.5}, "range_over_the_methods_kJ_per_mol": 36.9, "that_range_as_percent_of_ωB97M-V's_barrier": 45, "by_ωB97M-V_it_runs": "from the separate reactants to saddle 2", "its_parts_by_ωB97M-V_kJ_per_mol": {"energy_in_a_vacuum": 0.1, "the_continuum": 20.2, "zero_point_energy": 3.7, "thermal_enthalpy": -4.2, "minus_T_times_entropy": 61.8}, "the_same_rise_by_the_structures'_B3LYP-D4_kJ_per_mol": 66.7}, "rates": [{"celsius": 25, "barrier_by_ωB97M-V_kJ_per_mol": 81.6, "log10_of_the_rate_per_second_with_1_mol_per_L_of_etchant_with_its_parts_together": {"ωB97M-V": -1.5, "PBE0-D3(BJ)": 0.8, "r²SCAN-D4": 2.9, "LC-ωPBE-D3(BJ)": -3.5, "ωB97M-V in C-PCM": -2.4}}, {"celsius": 80, "barrier_by_ωB97M-V_kJ_per_mol": 93.2, "log10_of_the_rate_per_second_with_1_mol_per_L_of_etchant_with_its_parts_together": {"ωB97M-V": -0.9, "PBE0-D3(BJ)": 1.1, "r²SCAN-D4": 2.8, "LC-ωPBE-D3(BJ)": -2.6, "ωB97M-V in C-PCM": -1.6}}], "net_reaction": {"about": "That bond's reaction with the neutral reagent, between separate molecules in the continuum with no explicit water, each at 1 mol/L but for water, which is pure. The path's own products may differ from these, as by taking up water. Against eight measured equilibria, ωB97M-V's net reactions are 28 kJ/mol (109%) too favourable for the four in which HF replaces a borate's OH, and 6 (47%) off on average for the rest.", "smiles": "CC(=O)OO + O[Si](O)(O)[SiH3] >> CC(=O)O + O[Si](O)(O)O[SiH3]", "free_energy_at_25_C_kJ_per_mol": {"ωB97M-V": -550.3, "PBE0-D3(BJ)": -522.1, "r²SCAN-D4": -530.3, "LC-ωPBE-D3(BJ)": -539.9, "CCSD(T)": -558.4, "ωB97M-V in C-PCM": -550.5}, "energy_without_thermal_terms_by_ωB97M-V_kJ_per_mol": -557.7}, "starts_in_the_search": 7220, "series": ["Si–SiH₃, with OH or SiH₃ on the centre, in which what changes is the number of SiH₃ groups on the centre", "Si–SiH₃, with H or OH on the centre, in which what changes is the number of OH groups on the centre", "Si–SiH₃, with OH or F on the centre, in which what changes is the number of F groups on the centre", "M(OH)₃–M′H₃, in which what changes is the elements M and M′", "Si(OH)₃ bound to a larger piece of Si or SiGe, in which what changes is the group that leaves", "Si(OH)₃ bound to a substituted Si, in which what changes is the group that leaves", "Si(OH)₃ bound to a dopant, in which what changes is the group that leaves", "Si(OH)₃–SiH₃ with each etchant"], "structures_ang": {"the separate cluster": ["O -1.732 -1.015 0.006", "Si -0.203 -0.495 -0.323", "O 0.936 -1.598 0.124", "O -0.298 -0.325 -1.960", "Si 0.374 1.481 0.791", "H -1.951 -1.254 0.920", "H 0.886 -2.505 -0.220", "H 0.492 -0.037 -2.441", "H 0.319 1.281 2.263", "H -0.574 2.564 0.421", "H 1.750 1.904 0.418"], "the reactants' complex": ["O -1.621 -1.339 2.221", "Si -0.164 -0.598 2.237", "O 1.040 -1.456 1.528", "O -0.379 0.832 1.411", "Si 0.449 -0.245 4.467", "O -2.292 1.358 -0.314", "O -1.453 1.855 -1.358", "C -0.958 0.890 -2.156", "C -0.146 1.473 -3.267", "O -1.170 -0.297 -1.976", "F 1.752 2.062 0.386", "O -2.748 -1.756 -0.174", "O 2.748 0.580 -1.213", "O 1.178 -1.605 -1.189", "H -2.060 -1.519 1.343", "H 1.068 -1.556 0.543", "H 0.416 1.309 1.074", "H 0.650 -1.536 5.178", "H 1.717 0.529 4.535", "H -0.606 0.523 5.179", "H -2.252 -1.169 -0.786", "H 0.761 0.866 -3.394", "H -0.742 1.400 -4.191", "H 0.111 2.523 -3.081", "H -1.615 1.152 0.406", "H 2.203 -0.251 -1.271", "H -2.576 -2.654 -0.494", "H 2.733 0.971 -2.101", "H 2.178 1.431 -0.319", "H 1.451 -2.430 -1.620", "H 0.330 -1.343 -1.604"], "saddle 1": ["O -1.276 1.330 -1.600", "Si -1.775 0.595 -0.174", "O -1.195 1.293 1.242", "O -3.344 1.270 -0.215", "Si -2.334 -1.686 -0.150", "O 0.264 -0.046 -0.099", "O 0.593 -1.176 -0.897", "C 1.270 -2.110 -0.190", "C 1.558 -3.313 -1.032", "O 1.574 -1.968 0.979", "F 2.532 1.739 2.376", "O 0.652 3.316 -1.425", "O 0.806 0.135 2.685", "O 2.112 1.505 -0.241", "H -2.014 1.746 -2.075", "H -1.797 1.935 1.649", "H -3.979 0.937 0.435", "H -3.706 -1.834 0.413", "H -1.427 -2.531 0.668", "H -2.364 -2.242 -1.530", "H 2.351 1.729 0.693", "H 2.598 -3.625 -0.864", "H 0.895 -4.125 -0.691", "H 1.379 -3.121 -2.097", "H 1.766 1.016 2.555", "H -0.067 2.655 -1.569", "H 0.948 3.575 -2.312", "H 0.022 0.557 2.245", "H 1.043 -0.604 2.074", "H 1.232 0.736 -0.182", "H 1.685 2.313 -0.669"], "intermediate 1": ["O -3.330 1.512 -0.434", "Si -1.748 0.812 -0.521", "O -1.196 1.855 0.708", "O -1.517 1.231 -2.128", "Si -2.449 -1.352 0.070", "O 0.131 0.245 -0.394", "O 0.405 -0.696 -1.437", "C 1.164 -1.730 -1.049", "C 1.404 -2.675 -2.186", "O 1.589 -1.873 0.084", "F 2.638 2.502 1.625", "O 0.716 -1.064 2.547", "O 0.478 1.447 2.575", "O 2.103 1.947 -0.610", "H -3.929 1.248 -1.147", "H -1.885 2.464 1.017", "H -0.679 0.954 -2.526", "H -3.646 -1.758 -0.723", "H -2.882 -1.335 1.498", "H -1.452 -2.448 -0.060", "H 2.416 2.281 0.591", "H 1.067 -2.262 -3.144", "H 2.477 -2.914 -2.226", "H 0.854 -3.605 -1.972", "H 1.342 1.867 2.289", "H 1.386 -1.420 3.151", "H 1.015 -1.311 1.638", "H -0.201 1.621 1.817", "H 0.618 0.415 2.601", "H 1.313 1.318 -0.551", "H 1.797 2.724 -1.105"], "saddle 2": ["O -2.099 -2.888 -0.461", "Si -1.093 -1.493 -0.650", "O -2.287 -0.322 -0.376", "O -0.222 -1.855 0.758", "Si -0.375 -2.216 -2.848", "O 0.086 -0.308 -1.192", "O 0.366 0.860 -0.180", "C 1.378 1.623 -0.519", "C 2.177 1.316 -1.742", "O 1.614 2.585 0.229", "F 1.008 0.705 3.623", "O -2.233 1.758 1.405", "O 0.002 2.593 2.273", "O 1.788 -0.870 2.062", "H -2.743 -3.045 -1.166", "H -3.139 -0.705 -0.122", "H -0.592 -2.583 1.280", "H 0.219 -1.256 -3.816", "H -1.553 -2.830 -3.534", "H 0.619 -3.314 -2.661", "H 1.016 -1.220 1.506", "H 2.981 2.052 -1.849", "H 2.592 0.300 -1.664", "H 1.522 1.331 -2.625", "H 0.379 1.857 2.861", "H -2.745 2.467 0.985", "H -2.177 1.033 0.729", "H -0.911 2.257 1.905", "H 0.635 2.654 1.475", "H 2.402 -0.440 1.444", "H 1.384 -0.044 2.870"], "the products' complex": ["O 1.525 -2.302 -0.994", "Si 0.866 -0.827 -1.043", "O 1.367 0.163 0.174", "O -0.775 -0.958 -0.952", "Si 1.038 1.070 -3.548", "O 1.300 -0.110 -2.427", "O -1.604 1.611 -0.683", "C -1.046 2.595 -0.200", "C -1.673 3.955 -0.140", "O 0.175 2.554 0.306", "F -1.508 -1.263 2.990", "O 1.160 -0.955 2.596", "O 1.641 -3.420 1.423", "O -1.890 -2.508 0.962", "H 0.590 1.641 0.245", "H 1.312 -0.193 1.105", "H -1.487 -1.986 0.218", "H 2.036 0.896 -4.627", "H 1.200 2.402 -2.918", "H -0.331 0.943 -4.099", "H -1.208 -0.075 -0.832", "H -1.085 4.646 -0.764", "H -1.640 4.334 0.892", "H -2.708 3.917 -0.501", "H 1.557 -2.783 -0.119", "H 0.218 -0.975 2.876", "H 1.661 -0.595 3.343", "H 1.493 -2.619 1.978", "H 0.892 -4.005 1.617", "H -1.401 -3.347 0.988", "H -1.677 -1.805 2.133"]}, "run_times": ["search by a learned potential (OrbMol-v2) plus a model of solvation (31 atoms): 1,321 s on 32 vCPUs (AMD EPYC).", "convergence of saddles, with the descents to their ends, by B3LYP-D4 in C-PCM water, in PySCF, 2 runs (31 atoms): 903 to 1,410 s each on 16 vCPUs (AMD EPYC).", "relaxation of the lowest candidates by B3LYP-D4 in C-PCM water, in PySCF, 4 runs (31 atoms): 54 to 701 s each on 16 vCPUs (AMD EPYC, Intel Xeon).", "vibrations by B3LYP-D4 in C-PCM water, in PySCF, 5 runs (31 atoms): 555 to 892 s each on 32 vCPUs (AMD EPYC, Intel Xeon).", "search by a learned potential (OrbMol-v2) plus a model of solvation, 3 runs (11 to 20 atoms): 36 to 1,059 s each on 16 vCPUs (AMD EPYC).", "relaxation of the lowest candidates by B3LYP-D4 in C-PCM water, in PySCF, 5 runs (8 to 20 atoms): 30 to 468 s each on 4 vCPUs (AMD EPYC).", "vibrations by B3LYP-D4 in C-PCM water, in PySCF, 4 runs (8 to 12 atoms): 50 to 177 s each on 4 vCPUs (AMD EPYC).", "vibrations by B3LYP-D4 in C-PCM water, in PySCF (20 atoms): 291 s on 16 vCPUs (AMD EPYC).", "search by a learned potential (OrbMol-v2) plus a model of solvation, 2 runs (8 to 9 atoms): 22 to 279 s each on 4 vCPUs (AMD EPYC).", "def2-TZVPD single points in PySCF, in four functionals in SMD water, and in ωB97M-V also in C-PCM and a vacuum, 5 runs (31 atoms): 777 to 935 s each on 8 vCPUs (AMD EPYC, Intel Xeon).", "def2-TZVPD single points in PySCF, in four functionals in SMD water, and in ωB97M-V also in C-PCM and a vacuum, 5 runs (8 to 20 atoms): 44 to 372 s each on 4 vCPUs (AMD EPYC, Intel Xeon)."]}